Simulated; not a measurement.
{"formula": "Ca4Au5In", "space_group": "P4/mmm", "property": "orbital make-up of the electronic states", "method": {"name": "r²SCAN, with Löwdin's projections of the states", "program": "our DFT code", "known_error": "In our tests on 61 crystals, our DFT code and VASP agreed within 0.05 eV on a centre and 1 point on a share nine times in ten, but another choice of orbitals often changes a share by 10 to 60% of itself, and typically moves a centre by 0.1 eV, or by 0.3 for an early metal's d and 0.7 for a metal's p."}, "notes": ["Our DFT code projects the states on free atoms' orbitals, made orthogonal by Löwdin's method, and our own script averages over energy, so counts and shares are approximate.", "A shell's centre is the mean energy of the middle 80% of its filled states, over all its element's atoms, and its marks are the means around their 10% and 90% points. Its count includes its share of the bonds, so a formally empty shell has one too.", "Energies are from the Fermi level, and states are counted down to −12 eV, or −17 for In 5s and In 5p. A shell may have gaps between its marks, so its centre is a mean and needn't be a level. Weight in a distant band can pull a mark far out, and the centre too.", "Densities of states are of both spins, and are converged to about 5%, except beside narrow peaks and in dips. Those at the Fermi level are averaged over about 0.1 eV, so beside a steep edge they take in its tail.", "The empty d shell of Ca is projected on for the shares, and not for the counts.", "The d shell of Ca is wide enough to take in part of the neighbours' states, so its weight at the Fermi level can be too high.", "These states are calculated without spin–orbit coupling, which would split Au 5d and In 5p."], "caution": "Some of these results are doubtful; see the notes after them.", "values": {"filled_shells": {"Au 5d": {"electrons_per_atom": 9.8, "centre_eV": -4.66, "lower_mark_eV": -5.3, "upper_mark_eV": -3.9}, "In 5s": {"electrons_per_atom": 1.5, "centre_eV": -5.07, "lower_mark_eV": -8.5, "upper_mark_eV": -1.0}, "In 5p": {"electrons_per_atom": 2.2, "centre_eV": -3.64, "lower_mark_eV": -7.1, "upper_mark_eV": -0.3}}, "states_at_the_fermi_level_per_eV_per_atom": 0.58, "mean_states_per_eV_per_atom_in_ranges_from_the_fermi_level": {"−1.5 to 0 eV": 0.31, "−0.3 to 0 eV": 0.56, "0 to 0.3 eV": 0.54, "0 to 1.5 eV": 0.47}, "shares_at_the_fermi_level_percent": {"Ca 3d": 40, "In 5p": 11, "Au 5d": 5, "In 5s": 2, "the rest": 42}, "states_at_the_fermi_level_per_eV_per_atom_of_its_element": {"Ca 3d": 0.58, "Au 5d": 0.055, "In 5s": 0.14, "In 5p": 0.62}}, "structure": {"cell": {"a": 3.586, "c": 17.781}, "sites": [["Ca", "2g", 0, 0, 0.1027], ["Ca", "2g", 0, 0, 0.3096], ["Au", "1c", 0.5, 0.5, 0], ["Au", "2h", 0.5, 0.5, 0.2045], ["Au", "2h", 0.5, 0.5, 0.4089], ["In", "1b", 0, 0, 0.5]], "relaxed_in": "r²SCAN", "starting_structure": "a calculated one from the Alexandria database"}, "ground_state": {"method": "r²SCAN", "program": "our DFT code", "energy_above_hull_meV_per_atom": 92, "magnetic_order": "none"}, "notes_on_the_results": {"notes": ["Within 1.5 eV of the Fermi level the density of states, per eV and atom and averaged over about 0.1 eV, is highest (0.62) at −0.05 eV. Within 1.5 eV of the Fermi level it is lowest (0.15) at −0.95 eV.", "The rest of the states lies in shells that aren't named, such as most elements' outer s, or in no orbital, as between the atoms. At the Fermi level it is so large that the named shells are a poor description. Most metals' empty p shells aren't projected on, so their neighbours' counts and shares take in part of that weight.", "The remaining notes are on the crystal's structure and ground state.", "Spin–orbit coupling takes the ground state's density of states at the Fermi level from 0.58 to 0.46 per eV per atom."]}, "run_times": {"this_property": ["Our DFT code, r²SCAN single point with density of states, 2 runs (10 atoms, 300 k-points, 1,296-point k-mesh for the density of states): 15 to 23 s each on 16 vCPUs (AMD EPYC).", "Of these, the runs added for the analysis of the shells (methods run: r²SCAN) used 6.1 vCPU-minutes.", "Of these, the runs added for the analysis of the Fermi level (methods run: r²SCAN) used 4.0 vCPU-minutes.", "A calculation may also rest on runs that weren't added for it."]}}